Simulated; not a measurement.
{"formula": "CuTaNbS4", "space_group": "P3m1", "property": "orbital make-up of the electronic states", "method": {"name": "r²SCAN+rVV10, with Löwdin's projections of the states", "program": "our DFT code", "known_error": "In our tests on 61 crystals, our DFT code and VASP agreed within 0.05 eV on a centre and 1 point on a share nine times in ten, but another choice of orbitals often changes a share by 10 to 60% of itself, and typically moves a centre by 0.1 eV, or by 0.3 for an early metal's d and 0.7 for a metal's p."}, "notes": ["Our DFT code projects the states on free atoms' orbitals, made orthogonal by Löwdin's method, and our own script averages over energy, so counts and shares are approximate.", "A shell's centre is the mean energy of the middle 80% of its filled states, over all its element's atoms, and its marks are the means around their 10% and 90% points. Its count includes its share of the bonds, so a formally empty shell has one too.", "Energies are from the Fermi level, and states are counted down to −12 eV, or −17 for Ta 5d, Nb 4d and S 3p. A shell may have gaps between its marks, so its centre is a mean and needn't be a level. Weight in a distant band can pull a mark far out, and the centre too.", "Densities of states are of both spins, and are converged to about 5%, except beside narrow peaks and in dips. Those at the Fermi level are averaged over about 0.1 eV, so beside a steep edge they take in its tail.", "The rest of the states lies in shells that aren't named, such as most elements' outer s, or in no orbital, as between the atoms. Most metals' empty p shells aren't projected on, so their neighbours' counts and shares take in part of that weight.", "These states are calculated without spin–orbit coupling, which would split Ta 5d."], "structure": {"cell": {"a": 3.358, "c": 12.668}, "sites": [["Cu", "1a", 0, 0, 0], ["Ta", "1b", "1/3", "2/3", 0.2951], ["Nb", "1a", 0, 0, 0.7744], ["S", "1a", 0, 0, 0.1723], ["S", "1a", 0, 0, 0.414], ["S", "1b", "1/3", "2/3", 0.6543], ["S", "1b", "1/3", "2/3", 0.9015]], "relaxed_in": "r²SCAN+rVV10", "starting_structure": "a calculated one, made by putting other elements into a structure from the Materials Project or the Crystallography Open Database and relaxing it with the learned potential PET-OMat"}, "values": {"filled_shells": {"Cu 3d": {"electrons_per_atom": 9.7, "centre_eV": -2.78, "lower_mark_eV": -4.9, "upper_mark_eV": -1.6}, "Ta 5d": {"electrons_per_atom": 3.9, "centre_eV": null, "lower_mark_eV": null, "upper_mark_eV": -0.2}, "Nb 4d": {"electrons_per_atom": 4.2, "centre_eV": -3.08, "lower_mark_eV": null, "upper_mark_eV": -0.3}, "S 3p": {"electrons_per_atom": 4.5, "centre_eV": -3.97, "lower_mark_eV": -6.4, "upper_mark_eV": -1.6}}, "states_at_the_fermi_level_per_eV_per_atom": 0.32, "mean_states_per_eV_per_atom_in_ranges_from_the_fermi_level": {"−1.5 to 0 eV": 0.43, "−0.3 to 0 eV": 0.55, "0 to 0.3 eV": 0.24, "0 to 1.5 eV": 0.096}, "shares_at_the_fermi_level_percent": {"Ta 5d": 46, "Nb 4d": 26, "S 3p": 19, "Cu 3d": 4, "the rest": 6}, "states_at_the_fermi_level_per_eV_per_atom_of_its_element": {"Cu 3d": 0.081, "Ta 5d": 1.03, "Nb 4d": 0.59, "S 3p": 0.11}}, "ground_state": {"method": "r²SCAN+rVV10", "program": "our DFT code", "energy_above_hull_meV_per_atom": 32, "magnetic_order": "none"}, "notes_on_the_results": {"notes": ["Part of Ta 5d lies far down, among the s bands, which pull its lower mark down to −9.7 eV, and can pull its centre too, which comes out at −3.26 eV, so neither is given as a value.", "Part of Nb 4d lies far down, among the s bands, which pull its lower mark down to −9.2 eV, so that isn't given as a value.", "Within 1.5 eV of the Fermi level the density of states, per eV and atom and averaged over about 0.1 eV, is highest (0.84) at −0.35 eV. It stays above half of that from −0.62 to −0.08 eV. Within 1.5 eV of the Fermi level it is lowest (0.003) at +1.45 eV."]}, "run_times": {"this_property": ["Our DFT code, r²SCAN+rVV10 single point with density of states, 4 runs (7 atoms, 3,174-point k-mesh for the density of states, spin-polarised): from 46 s (432 k-points) to 1.7 min (1,620 k-points) on 16 vCPUs (AMD EPYC), summing to 4.7 min."]}}